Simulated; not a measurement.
{"formula": "Ti5Ru6As", "space_group": "Immm", "property": "Mössbauer parameters", "of": {"nucleus": "99Ru"}, "method": {"name": "r²SCAN", "program": "dft", "known_error": "In our tests its isomer shifts missed 11 measured ones by 0.06 mm/s on average, of a range of 1.9."}, "notes": ["The parameters are for atoms at rest. Velocities are for the γ ray of 89.4 keV. The coupling is eQVzz, for the excited level's tabulated quadrupole moment Q of +231 mb (Stone, IAEA, INDC(NDS)-0833, 2021). A site's number counts its element's sites in the structure's order.", "The isomer shift is against Ru metal, from the density at the nucleus by a straight line that is fitted to the measured shifts of 11 sites. Four of those are complex ions, which we calculated in salts of our own choice. We haven't compared this nucleus's calculated couplings with measured ones."], "values": {"sites": {"Ru1": {"isomer_shift_mm_per_s": -0.27, "quadrupole_coupling_mm_per_s": -0.16, "Vzz_1e21_V_per_m2": -2.07, "asymmetry": 0.21, "Vzz_axis": "along c"}, "Ru2": {"isomer_shift_mm_per_s": -0.11, "quadrupole_coupling_mm_per_s": 0.09, "Vzz_1e21_V_per_m2": 1.14, "asymmetry": 0.74, "Vzz_axis": "at 12° to its shortest bond (to As)"}}, "mean_isomer_shift_mm_per_s": -0.16}, "structure": {"cell": {"a": 4.311, "b": 6.099, "c": 12.963}, "sites": [["Ti", "2a", 0, 0, 0], ["Ti", "4i", 0, 0, 0.3341], ["Ti", "4j", 0.5, 0, 0.1676], ["Ru", "4h", 0, 0.2489, 0.5], ["Ru", "8l", 0, 0.251, 0.1658], ["As", "2d", 0.5, 0, 0.5]], "relaxed_in": "r²SCAN", "starting_structure": "a guess, made by putting other elements into another crystal's structure, and relaxing or resizing it with learned potentials"}, "ground_state": {"method": "r²SCAN", "program": "dft", "energy_above_hull_meV_per_atom": 17, "magnetic_order": "none"}, "notes_on_the_results": {"notes": ["By Löwdin's projections, Ru1's d orbitals hold 7.49 electrons, and dxy + dx²−y² − (dxz + dyz)/2 − dz² is −0.02, with z along the axis of Vzz; Ru2's d orbitals hold 7.44 electrons, and dxy + dx²−y² − (dxz + dyz)/2 − dz² is +0.02, with z along the axis of Vzz. These counts move charge from anions to cations, so they compare only between sites with like neighbours, and to about 0.03 electron. A positive imbalance makes Vzz more positive, but uneven p orbitals, which aren't counted, often outweigh it."]}, "run_times": {"this_property": ["r²SCAN single point with electric field gradients, 2 runs (12 atoms): 13 s (540 k-points) and 15 s (1,125 k-points) on 16 vCPUs (AMD EPYC).", "r²SCAN single point (12 atoms, 540 k-points): 15 s on 16 vCPUs (AMD EPYC).", "Together these used 11 vCPU-minutes."]}}